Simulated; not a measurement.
{"fragment": "SiHCl2", "formula": "SiHCl2", "face": "C54-TiSi₂(131)", "about": "Part of a network of reactions for the thermal atomic layer deposition of TiSi2 on itself. The slab was cut from the crystal at rev-vdW-DF2's lattice (a = 4.805, b = 8.267, c = 8.541 Å), and is 7.5 Å thick, with its lowest 50% of atoms held and Si and Ti outermost. In rev-vdW-DF2 its surface energy is 10% above that of the lowest face that was tried, (111), at chemical potentials midway between those of the film's equilibria with its two neighbouring solids. In rev-vdW-DF2's tests of this slab with Cl, CO and an adatom, a finer k-mesh than the energies' moved an energy of adsorption by up to 0.01 eV (0.8%), a wider cell (where the site was the same) by 0.008 eV (0.5%), and more held layers by 0.01 eV (0.7%), where the percentages are of those energies' mean size. By rev-vdW-DF2's static energies this ending would take up more Si even at the film's Si-poor limit, so a lone fragment here binds to a face that would probably be partly covered. The film is taken to be this form of the crystal, though it may grow in another, or be amorphous.", "method": "Plane-wave PAW DFT. rev-vdW-DF2 made the structures and vibrations, from starts that learned potentials proposed, and r²SCAN+rVV10, optB88-vdW and RPBE are single points on those structures. optB88-vdW is close kin to rev-vdW-DF2, so their agreement shows little, and RPBE has no dispersion, so it binds large fragments too weakly. A star marks what is adsorbed. Each fragment is alone in its cell on a clean face, where a film that grows is crowded and rough. Energies are electronic, with no zero-point energy unless they say so. The slab is Ti24Si48, with its lowest 36 atoms held, in a cell of 1.11 nm² by 25 Å, with a dipole correction. Its k-mesh is 2×2 shifted for structures and 3×3 shifted for energies, which are extrapolated from a Gaussian smearing of 0.2 eV. Each energy had a search for lower electronic states. rev-vdW-DF2's also tested for a magnet, and the other methods have spin only where it found one. Free molecules and solids were relaxed in rev-vdW-DF2 too, in cells and meshes of their own, and each method has one cutoff for them and the slab. Atoms count as bonded within 1.22 times the sum of their covalent radii plus 0.1 Å, and hollows of different stacking aren't told apart. Wavenumbers are with the slab held still, so by the reduced mass the stretch of a bond to one of its atoms is too low, by up to about half where that atom is much the lighter.", "search": "The learned potential PET-MAD relaxed 112 starts, which were made by docking it at random sites. It then tried 64 changes to the lowest. Another learned potential relaxed 144 more starts. DFT relaxed 3 of the proposed structures.", "known_errors": ["Against 9 binding energies of H, O and small molecules on Ru, Rh and Ir, derived from measurements, the mean absolute error was 0.33 eV (29% of the mean size) in rev-vdW-DF2, 0.49 (43%) in r²SCAN+rVV10, 0.33 (29%) in optB88-vdW and 0.29 (25%) in RPBE. In rev-vdW-DF2, all of them were too strong. RPBE's error is mostly that of NH₃ and two alkanes, which it binds too weakly or not at all. In rev-vdW-DF2, 7 differences between them of over 0.2 eV (0.61 on average) were 25% off, and 100% had the right sign. So rev-vdW-DF2 missed our pass mark (0.2 eV and 25%, with differences under 50% off and 85% right in sign). Trends between faces are barely tested. No measured case had a halogen, a precursor or a large ligand, or was on Mo or a compound.", "A random 75 early fragments were searched again, about three times as hard and from another seed. In rev-vdW-DF2 that found a state over 0.1 eV lower (3% of a mean formation energy) in 6 of them, by at most 0.8 eV. The larger ones among them had had about 50 to 65 starts on PET-MAD, where later ones have 112."], "first_starts_that_became_something_else_on_PET-MAD": {"SiH* + 2 Cl*": 26, "SiHCl* + Cl*": 26}, "formation_energy_eV": {"reaction": "2 HCl(g) + SiH4(g) → SiHCl2* + 2.5 H2(g)", "rev-vdW-DF2": -3.55, "r²SCAN+rVV10": -3.55, "optB88-vdW": -3.56, "RPBE": -2.38, "range": "1.18 eV, 36% of their mean size (0.01 eV without RPBE)", "signs": "agree"}, "in_rev-vdW-DF2": {"bonded": "Cl to 1 Ti (×2); Si to 2 Si and 2 Ti", "bonds_to_the_slab_Å": {"Cl1–Ti(s)": [2.56], "Si2–Ti(s)": [2.55, 2.94], "Si2–Si(s)": [2.83, 2.92], "Cl4–Ti(s)": [2.39]}, "own_bonds_Å": {"Cl1–Si2": 2.31, "Si2–H3": 1.5, "Si2–Cl4": 2.38}, "bader_charge_e": -0.77, "bader_charges_e": {"Cl1": -0.7, "Si2": 1.19, "H3": -0.61, "Cl4": -0.65}, "work_function_eV": {"clean": 4.38, "with_it": 4.66}, "d_band_centre_of_the_bonded_atoms_when_clean_eV": 1.04, "largest_move_of_a_slab_atom_Å": 0.19, "wavenumbers_cm-1": "74 84 104 146 163 179 223 263 296 663 684 2085", "poses_and_their_eV_above_it_on_the_structures_mesh": [["Cl to 1 Ti (×2); Si to 2 Si and 2 Ti", 0.0], ["Cl to 1 Ti; Si to 2 Si and 2 Ti; H to 1 Ti", 0.26]], "structure_Å": "Cl1 0.00 0.00 2.26; Si2 2.24 0.20 1.73; H3 2.71 -0.20 3.10; Cl4 2.24 2.48 2.41; Ti(s) -1.17 -0.57 0.05; Si(s) 0.85 0.71 -0.79; Ti(s) 3.30 -0.30 -0.54; Ti(s) 2.43 2.59 0.03; Si(s) 1.29 -1.77 -0.07"}, "doubts": ["Some of these results are doubtful; see the notes after them."], "notes_on_the_results": {"doubts": ["In DFT 1 of its 3 starts didn't stay whole, and the lowest of those became SiHCl* + Cl*, so this minimum may be a high and short-lived one, whose energy is no guide to how strongly the face binds it."]}, "run_times": ["a search for a fragment's poses with the learned potential PET-MAD (76 atoms): 357 s on 16 vCPUs (Intel Xeon).", "relaxations with a learned potential, and not DFT (76 atoms): 20 s on one shared H100.", "rev-vdW-DF2 relaxation of a slab, 4 runs (72 to 76 atoms): 31 to 190 s each on 16 vCPUs (AMD EPYC, Intel Xeon).", "rev-vdW-DF2 single point on a slab, with a search for lower electronic states, 3 runs (72 to 76 atoms): 14 to 344 s each on 16 vCPUs (AMD EPYC).", "r²SCAN+rVV10 single point on a slab, with a search for lower electronic states, 2 runs (72 to 76 atoms): 100 to 104 s each on 16 vCPUs (AMD EPYC).", "optB88-vdW single point on a slab, with a search for lower electronic states, 2 runs (72 to 76 atoms): 31 to 46 s each on 16 vCPUs (AMD EPYC, Intel Xeon).", "RPBE single point on a slab, with a search for lower electronic states, 2 runs (72 to 76 atoms): 40 to 73 s each on 16 vCPUs (Intel Xeon).", "rev-vdW-DF2 force constants of an adsorbate by finite differences in the DFT code (76 atoms): 679 s on 16 vCPUs (Intel Xeon)."]}